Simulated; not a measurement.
{"formula": "AgIn3As2S2", "space_group": "P-4m2", "property": "Seebeck coefficient against doping and temperature", "of": {"carriers": "electrons"}, "method": {"name": "Boltzmann equation at a constant relaxation time, on r²SCAN's bands with spin–orbit coupling and without rVV10", "program": "The DFT code and BoltzTraP2 26.3.1", "known_error": "In our tests on 18 doped crystals with gaps under 1 eV in r²SCAN, it missed 76 measured coefficients by 24 μV/K in the median, and nine in ten by under 100. Our checks add no k-points between the lines that a note describes, so a value can occasionally be off by several times what they show, above all where many bands cross near an edge, as in a supercell."}, "notes": ["The undoped values hang on the gap, and the coefficient above all on the assumption that electrons and holes have the same relaxation time. At 300 K they hold only for a perfect crystal, since a real one's defects can outnumber so few carriers.", "Each mass is that of one parabolic band with as many electrons and the same conductivity or Seebeck coefficient. Those are of the electrons alone, and count the undoped crystal's own among them.", "The values without an axis are for grains of all orientations side by side.", "While one sign of carrier conducts, the coefficient depends on how the relaxation time changes with energy, and not on its length. The second set of values has scattering in proportion to the density of states, which in doped crystals missed measurements by more, nearly always falling short, and sometimes had the wrong sign.", "Doping only moves the Fermi level in the static crystal's bands, which is crude at 10²¹ per cm³. Phonon drag and polarons are left out, and whether the crystal can be so doped or so heated isn't calculated.", "The remaining notes are on the crystal's structure and ground state.", "r²SCAN+rVV10 puts Cu's and Ag's filled d levels too high, so such a compound's gap is typically 0.6 to 1.1 eV too narrow, and can close."], "caution": "Some of these results are doubtful; see the notes after them.", "values": {"net_doping_per_cm3": [1e+18, 1e+19, 1e+20, 1e+21], "seebeck_coefficient_microvolt_per_K": {"300 K": [-129, -47, null, null], "600 K": [-152, -94, null, null], "900 K": [-114, -120, null, null]}, "seebeck_coefficient_with_scattering_by_density_of_states_microvolt_per_K": {"300 K": [-67, -6, null, null], "600 K": [-102, -22, null, null], "900 K": [-79, -42, null, null]}, "seebeck_coefficient_by_axis_microvolt_per_K": {"a": {"300 K": [-127, -46, null, null], "600 K": [-148, -92, null, null], "900 K": [-107, -117, null, null]}, "c": {"300 K": [-134, -50, null, null], "600 K": [-164, -98, null, null], "900 K": [-135, -128, null, null]}}, "conductivity_over_relaxation_time_1e18_per_ohm_m_s": {"300 K": [0.45, 2.7, null, null], "600 K": [0.62, 2.5, null, null], "900 K": [1.5, 2.6, null, null]}, "conductivity_over_relaxation_time_by_axis_1e18_per_ohm_m_s": {"a": {"300 K": [0.5, 2.9, null, null], "600 K": [0.69, 2.7, null, null], "900 K": [1.6, 2.8, null, null]}, "c": {"300 K": [0.34, 2.2, null, null], "600 K": [0.49, 2.1, null, null], "900 K": [1.2, 2.2, null, null]}}, "undoped_seebeck_coefficient_microvolt_per_K": {"300 K": -273, "600 K": -142, "900 K": -109}, "undoped_seebeck_coefficient_with_scattering_by_density_of_states_microvolt_per_K": {"300 K": -285, "600 K": -126, "900 K": -83}, "undoped_seebeck_coefficient_by_axis_microvolt_per_K": {"a": {"300 K": -270, "600 K": -136, "900 K": -100}, "c": {"300 K": -283, "600 K": -159, "900 K": -132}}, "undoped_conductivity_over_relaxation_time_1e18_per_ohm_m_s": {"300 K": 0.028, "600 K": 0.47, "900 K": 1.4}, "undoped_conductivity_over_relaxation_time_by_axis_1e18_per_ohm_m_s": {"a": {"300 K": 0.031, "600 K": 0.52, "900 K": 1.6}, "c": {"300 K": 0.02, "600 K": 0.37, "900 K": 1.1}}, "undoped_carriers_of_each_sign_per_cm3": {"300 K": 4.9e+16, "600 K": 1.2e+18, "900 K": 5e+18}, "fermi_level_above_the_conduction_band_bottom_eV": {"300 K": [0.06, 0.24, null, null], "600 K": [0.06, 0.22, null, null], "900 K": [0.11, 0.2, null, null]}, "conductivity_mass_in_electron_masses": {"300 K": [0.063, 0.11, null, null], "600 K": [0.082, 0.11, null, null], "900 K": [0.11, 0.13, null, null]}, "seebeck_mass_in_electron_masses": {"300 K": [0.05, 0.074, null, null], "600 K": [0.06, 0.078, null, null], "900 K": [0.077, 0.086, null, null]}, "highest_power_factor_over_relaxation_time_1e10_W_per_m_K2_s": {"300 K": 0.74, "600 K": 2.2, "900 K": 4.5}, "doping_at_that_power_factor_per_cm3": {"300 K": 1e+18, "600 K": 1e+19, "900 K": 4e+19}, "seebeck_coefficient_at_that_power_factor_microvolt_per_K": {"300 K": -127, "600 K": -95, "900 K": -82}, "with_a_coefficient_of_at_least_100_microvolt_per_K": {"highest_power_factor_over_relaxation_time_1e10_W_per_m_K2_s": {"600 K": 2.2, "900 K": 4.3}, "doping_at_that_power_factor_per_cm3": {"600 K": 8e+18, "900 K": 2e+19}, "seebeck_coefficient_at_that_power_factor_microvolt_per_K": {"600 K": -100, "900 K": -100}}, "gap_of_these_bands_eV": 0.19}, "structure": {"cell": {"a": 4.205, "c": 11.831}, "sites": [["Ag", "1a", 0, 0, 0], ["In", "1d", 0, 0, 0.5], ["In", "2f", 0.5, 0.5, 0.2386], ["As", "2g", 0, 0.5, 0.3689], ["S", "2g", 0, 0.5, 0.8788]], "relaxed_in": "r²SCAN+rVV10", "starting_structure": "a calculated one, made by putting other elements into a structure from the Materials Project or the Crystallography Open Database and relaxing it with the learned potential PET-OMat"}, "ground_state": {"method": "r²SCAN+rVV10", "program": "dft", "energy_above_hull_meV_per_atom": 42, "magnetic_order": "none"}, "notes_on_the_results": {"notes": ["The undoped crystal's own electrons and holes change the coefficient by 10 μV/K or more up to 10¹⁸ per cm³ at 600 K and up to 10¹⁹ at 900 K, and the second set's often at heavier doping and lower temperature too. Those values hang on the gap, and on giving electrons and holes the same relaxation time. r²SCAN usually makes a gap too narrow. HSE06 gives these bands a gap of 0.66 eV.", "The bands have a gap of 0.19 eV, against a gap of 0.22 eV without spin–orbit coupling.", "Within 0.3 eV of their bottom, the conduction bands have minima at Γ (one valley).", "The sums count the calculated bands' states within 1.2 eV of the band edges, with BoltzTraP2's limit on the Fermi function's argument (fd._FD_XMAX) set to 60. For the second set, our script finds the mean squared velocity at each energy in bins of 0.005 meV, on up to eight randomly shifted k-meshes.", "BoltzTraP2 interpolated the bands from 466 k-points that symmetry leaves distinct, and misses further points near the edges by about 1 meV. The crystal's lattice planes lie up to 11.8 Å apart, so each k-point near a band edge was put on a line of 16 across the zone, at right angles to those planes. As a check, the sums were repeated with lines of half as many, and with a Fourier series that is smoother from one line to the next, and on a coarser mesh of the interpolated bands, each time with other random shifts. That changes the given tables of Seebeck coefficients and conductivities by 2% or less, with a coefficient's size taken as at least 86 μV/K and at most 500.", "A null Seebeck coefficient at one doping is where the Fermi level would lie over 0.5 eV beyond the gap, which wasn't calculated.", "The highest power factor is sought among the dopings of 10¹⁷ to 10²¹ per cm³ that give the coefficient the carriers' own sign, and leave the Fermi level within 0.5 eV of the gap. At 600 and 900 K its coefficient is under 100 μV/K in size, so the carriers' own conduction of heat would leave a poor thermoelectric."]}, "run_times": {"this_property": ["r²SCAN single point, 2 runs (8 atoms): 10 s (50 k-points) and 14 s (196 k-points) on 4 vCPUs (Intel Xeon 6975P-C).", "r²SCAN single point with band energies, 3 runs (8 atoms, 128 k-points): from 10 s (bands at 3 k-points) to 13 s (bands at 85 k-points) on 4 vCPUs, summing to 33 s.", "r²SCAN+SOC single point with band energies, 4 runs (8 atoms, 100 k-points): from 15 s (bands at 16 k-points) to 26 s (bands at 65 k-points) on 16 vCPUs (AMD EPYC), summing to 83 s.", "r²SCAN+SOC single point with band energies, 2 runs (8 atoms, 100 k-points): 3.2 min (bands at 171 k-points) and 7.1 min (bands at 170 k-points) on 4 vCPUs (Intel Xeon).", "BoltzTraP2, band interpolation and Boltzmann transport, 4 runs (8 atoms, 12 bands): from 19 s to 33 s (both of those: 466 irreducible k-points) on 4 vCPUs (AMD EPYC), summing to 1.7 min.", "BoltzTraP2, band interpolation and search for valleys (8 atoms, 12 bands, 131 irreducible k-points): 8 s on 4 vCPUs (Intel Xeon).", "Together these used 74 vCPU-minutes."]}}